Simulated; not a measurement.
{"formula": "BaCaSc2F10", "space_group": "I4/mmm", "property": "relaxed structure and formation energy", "method": {"name": "r²SCAN", "program": "dft", "known_error": "On oxides and halides in our tests, it missed measured formation enthalpies by 0.07 eV per atom and volumes by 1% on average. Its competing phases and elements may have used any of our builds. Put on one zero, their energies agreed within 0.13 meV per atom in nine of ten, but about one magnetic run in fifty ended in another state."}, "notes": ["A learned potential took the relaxation's first steps, and DFT finished it. No distortion of lower symmetry was looked for, except any that an order of spins or orbitals brings, so the crystal may be unstable against one.", "The hull is built from a list of measured and predicted phases of these elements, in the same method. Most of those were relaxed by a learned potential and then loosely by DFT, which in a few left the potential's cell as it was.", "In our tests the cohesive energies of 22 transition metals missed by 0.4 eV per atom on average, and a compound carries its elements' errors in proportion.", "A label such as F1 counts that element's sites, in the structure's order.", "The formation energy is relative to bcc Ba, fcc Ca, hcp Sc (ferromagnetic in r²SCAN, unlike the real metal; the moments lower that metal by about 40 meV per Sc atom) and F₂ molecules.", "Our list of phases has no other structure of this formula, so none was compared.", "The gap of a halide in r²SCAN is typically 25 to 35% too narrow, by our tests."], "structure": {"cell": {"a": 7.8, "c": 11.408}, "sites": [["Ba", "4d", 0, 0.5, 0.25], ["Ca", "4e", 0, 0, 0.2576], ["Sc", "8h", 0.2615, 0.2615, 0], ["F", "8i", 0.3285, 0, 0], ["F", "16m", 0.1786, 0.1786, 0.1588], ["F", "16n", 0, 0.2319, 0.3943]], "relaxed_in": "r²SCAN", "before_relaxation": {"source": "a guess, made by putting other elements into another crystal's structure, and relaxing or resizing it with learned potentials", "space_group": "I4/mmm", "cell": {"a": 7.808, "c": 11.376}, "sites": [["Ba", "4d", 0, 0.5, 0.25], ["Ca", "4e", 0, 0, 0.2582], ["Sc", "8h", 0.2614, 0.2614, 0], ["F", "8i", 0.3282, 0, 0], ["F", "16m", 0.1785, 0.1785, 0.1589], ["F", "16n", 0, 0.2323, 0.3941]]}}, "values": {"formation_energy_eV_per_atom": -4.261, "energy_above_hull_meV_per_atom": 2, "cohesive_energy_eV_per_atom": 5.76, "band_gap_eV": 6.74, "gap_is_direct": false, "least_direct_gap_eV": 6.76, "density_g_per_cm3": 4.38, "volume_Å3_per_atom": 12.39, "magnetic_order": "none", "dimensions_of_bonding": 3, "is_polar": false, "nearest_neighbours_Å": {"Sc–F": 2.03, "Ca–F": 2.27, "Ba–F": 2.66}, "neighbours": {"Ba": "16 F (4 at 2.66, 8 at 3.05 and 4 at 3.15 Å)", "Ca": "8 F (4 at 2.27 and 4 at 2.39 Å) [CaF₈ square antiprism]", "Sc": "8 F (2 at 2.03, 2 at 2.11 and 4 at 2.22 Å) [ScF₈ square antiprism]", "F1": "2 Sc at 2.11 Å (151° apart) and 2 Ba at 3.15 Å", "F2": "1 Sc at 2.03 Å, 1 Ca at 2.27 Å and 2 Ba at 3.05 Å", "F3": "2 Sc at 2.22 Å, 1 Ca at 2.39 Å and 1 Ba at 2.66 Å"}, "shortest_distances_of_other_pairs_Å": {"Sc–Sc": 3.72, "Ca–Sc": 3.82, "Ba–Ca": 3.9, "Ba–Sc": 3.97}, "lowest_mixture_of_other_formulas": [{"formula": "Ba3Sc2F12", "space_group": "P4/mbm", "share_of_atoms": 0.405, "formation_energy_eV_per_atom": -4.279, "structure_is_by_analogy": true}, {"formula": "ScF3", "space_group": "Pm-3m", "share_of_atoms": 0.381, "formation_energy_eV_per_atom": -4.256, "structure_is_from": "the Materials Project"}, {"formula": "CaF2", "space_group": "Fm-3m", "share_of_atoms": 0.214, "formation_energy_eV_per_atom": -4.245, "structure_is_from": "the Materials Project"}], "energy_above_that_mixture_meV_per_atom": 2}, "notes_on_the_results": {"notes": ["Through its 16 F, Ba shares faces with 4 Ca and 8 Sc, and edges with 6 Ba. Through its 8 F, Ca shares faces with 4 Ba, edges with 4 Sc, and corners with 4 Sc. Through its 8 F, Sc shares faces with 4 Ba, edges with 2 Ca and 2 Sc, and corners with 2 Ca and 2 Sc.", "The relaxed crystal is itself among the listed phases, one built by analogy with a form of BaCaLu₂F₁₀.", "No moments survive from a start with parallel spins.", "The band gap is indirect, from Γ to the zone-boundary point k = (0.5, 0.5, 0). The least direct gap lies at a point near k = (0.37, 0, 0). Here k is in the reciprocal axes of the conventional cell."]}, "run_times": {"relaxation_and_ground_state": ["The learned potential PET-MAD, first guess at the structure, which DFT may not use (28 atoms): 13 s on 4 vCPUs (AMD EPYC).", "r²SCAN single point, 2 runs (28 atoms): 21 s (5×5×5 k-mesh) and 22 s (3×3×3 k-mesh, spin-polarised) on 4 vCPUs (AMD EPYC).", "r²SCAN relaxation (28 atoms, 3×3×3 k-mesh, 6 steps): 17 s on 4 vCPUs (AMD EPYC).", "r²SCAN single point with band energies (28 atoms, 3×3×3 k-mesh, bands at 31 k-points): 8 s on 16 vCPUs (AMD EPYC).", "r²SCAN single point with band energies (28 atoms, 3×3×3 k-mesh, bands at 18 k-points): 22 s on 4 vCPUs (AMD EPYC).", "Together these used 8.5 vCPU-minutes."]}}